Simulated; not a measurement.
{"formula": "LuTaO4", "space_group": "C2/c", "property": "core-level shift in X-ray photoemission", "of": {"line": "Ta 4f", "reference": "tantalum, in space group 229"}, "method": {"name": "r²SCAN without spin–orbit coupling, with a core electron taken out of one atom in a supercell of 72 atoms, and the valence electrons relaxed (ΔSCF). Our own script subtracts the reference crystal's result", "program": "VASP 6.6.1, with our DFT code and pydefect 0.10.1 for a charged supercell's images", "known_error": "In our tests on 16 lines of oxides with a gap, 11 shifts were 0.4 to 1.5 eV above the measured ones, by 1.1 on average, and the others, which were Ti's and those of the narrow-gap Bi₂O₂Se, were up to 0.8 below them."}, "notes": ["The hole leaves the supercell charged. The screening part includes a correction of +0.50 eV for its periodic images, with the electrons' permittivity of 4.2 to 4.7 that our DFT code gives in r²SCAN.", "Counted from the valence band's top, as the known error's measurements of such crystals are too, a shift tells as much of that top as of the atom's charge. Counted from the Fermi level, as most spectra are, the line would lie higher by up to that top's real distance from the conduction band. The top is r²SCAN's, whose error differs between kinds of state, so a small shift between two crystals with unlike tops may be the functional's.", "The f states of Lu are treated as ordinary bands, without spin–orbit coupling or a correction for their correlation. If they lie at the valence band's top, the energy, which is counted from there, is less sure than usual.", "A positive shift is a higher binding energy than the reference's. The initial-state part is from the level's depth in the ground state, and the screening part is positive where the hole is screened less well than in the reference. Satellites, vibrations and surfaces are left out.", "The level's depth is from the crystal's own cell, and the screening part from two runs of the supercell with the same settings, with the hole and without. There the hole's atom is a species of its own, and the others may have softer PAW files.", "The reference was calculated at its measured structure.", "The remaining notes are on the crystal's structure and ground state.", "In a wide-gap oxide of Ti, V, Nb, Ta, Mo or W, the gap in r²SCAN is typically 0 to 15% below the measured edge of absorption, by our tests."], "values": {"binding_energy_from_the_valence_band_top_eV": 23.42, "binding_energy_shift_eV": 1.82, "initial_state_part_eV": -0.14, "screening_part_eV": 1.96, "counted_from": "the valence band's top", "reference_counted_from": "the Fermi level"}, "structure": {"cell": {"a": 6.918, "b": 10.831, "c": 5.025, "beta": 131.04}, "sites": [["Lu", "4e", 0, 0.1314, 0.25], ["Ta", "4e", 0, 0.6033, 0.25], ["O", "8f", 0.1612, 0.2887, 0.6608], ["O", "8f", 0.246, 0.4684, 0.2173]], "relaxed_in": "r²SCAN", "starting_structure": "a calculated one from the Materials Project"}, "ground_state": {"method": "r²SCAN", "program": "our DFT code", "energy_above_hull_meV_per_atom": 0, "magnetic_order": "none"}, "run_times": {"this_property": ["Our DFT code, r²SCAN DFPT permittivity and Born charges with their ground state (12 atoms, 75 k-points, 75-point k-mesh for the density and further k-points of its own for the field's response): 5 s on 16 vCPUs (AMD EPYC).", "pydefect, image-charge correction: 2 s on 4 vCPUs (Intel Xeon).", "Its runs, timed or not, include those on its reference."]}}